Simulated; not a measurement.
{"formula": "Cu2BeSiS4", "space_group": "I-42m", "property": "point defect", "of": {"defect": "N on S's site"}, "method": {"name": "HSE06 supercell at one k-point, with the atoms held where r²SCAN left them after a search in PBEsol, and corrected for its size", "program": "VASP 6.6.1, with our DFT code for the band gap and the permittivities, and pydefect 0.10.1 for the correction"}, "notes": ["Charges from +1 to −1 were calculated, in a supercell of 48 atoms whose images lie 9.5 Å apart. There, at one mean-value k-point, away from Γ, VASP relaxed ten defect structures with PBEsol, and then, with r²SCAN, the best at each charge that the defect held. A relaxation stops, often at its first step in the second functional, once it is predicted to gain under 4 meV more in the first or 8 meV in the second, and that gain is counted. One that runs out of steps may have up to 50 meV left. The size correction (after Kumagai and Oba) uses a static permittivity of 8.3 to 8.8 by axis.", "Only the nearest neighbours are listed, so longer bonds may be left out.", "The remaining notes are on the crystal's structure and ground state.", "r²SCAN puts Cu's and Ag's filled d levels too high, so such a compound's gap is typically 0.6 to 1.1 eV too narrow, and can close."], "caution": "Some of these results are doubtful; see the notes after them.", "values": {"host_band_gap_eV": 2.71, "stable_charges": [0, -1], "transition_levels": [{"charges": "0/-1", "above_valence_band_eV": 0.54, "below_conduction_band_eV": 2.17}]}, "structure": {"cell": {"a": 5.005, "c": 10.596}, "sites": [["Cu", "4d", 0, 0.5, 0.25], ["Be", "2a", 0, 0, 0], ["Si", "2b", 0, 0, 0.5], ["S", "8i", 0.2493, 0.2493, 0.1158]], "relaxed_in": "r²SCAN", "starting_structure": "a calculated one, made by putting other elements into a structure from the Materials Project or the Crystallography Open Database and relaxing it with the learned potential PET-OMat"}, "ground_state": {"method": "r²SCAN", "program": "our DFT code", "energy_above_hull_meV_per_atom": 35, "magnetic_order": "none"}, "notes_on_the_results": {"notes": ["VASP then ran HSE06 on three of the defect's structures and on the perfect cell, with the atoms held. Those are the states that were stable in r²SCAN or might become so, and the hybrid hasn't tested any other charge. The valence-band top is the perfect cell's highest level, moved by r²SCAN's step from its k-point to the true top, and the gap of 2.7 eV is HSE06's by our DFT code.", "As the Fermi level rises through the gap, the defect's charge goes from 0 to −1. (0/−1) lies 0.54 eV above the valence-band top and 2.17 eV below the conduction-band bottom. No positive state was found to be stable in the gap.", "Counting from the valence-band top, the study from r²SCAN's energies, in the same gap, has (0/−1) at 0.86 eV.", "At a charge of −1, it has 1 Be at 1.65 Å, 1 Si at 1.69 Å and 2 Cu at 2.01 Å, where S had 1 Be at 2.15 Å, 1 Si at 2.16 Å and 2 Cu at 2.27 Å, and lies 0.3 Å off the site. At a charge of 0, with one unpaired electron and 74% of the atoms' spin on two Cu and one N, it has 1 Be at 1.71 Å, 1 Si at 1.73 Å and 2 Cu at 1.95 Å, where S had 1 Be at 2.15 Å, 1 Si at 2.16 Å and 2 Cu at 2.27 Å, and lies 0.3 Å off the site.", "HSE06 often makes so wide a gap too narrow, by a few tenths of an eV or, in the widest, by over 2 eV, so levels may lie further from one edge or both than is given, and one just inside the true gap may be missed.", "The remaining notes are on the crystal's structure and ground state.", "The crystal lies 35 meV per atom above another structure of this formula, one from our own calculations in space group I-4."], "on_the_method": {"known_error": "Only two deep acceptors' levels were checked, which were 0.06 and 0.13 eV deeper than measured."}}, "run_times": {"this_property": ["Our DFT code, r²SCAN single point (8 atoms, 75 k-points): 7 s on 4 vCPUs (AMD EPYC).", "Our DFT code, HSE06 single point with band energies (8 atoms, 75 k-points, bands at 4 k-points): 46 s on 16 vCPUs (AMD EPYC).", "Our DFT code, r²SCAN single point with band energies (8 atoms, 147 k-points, bands at 4 k-points): 11 s on 4 vCPUs (AMD EPYC).", "Our DFT code, r²SCAN DFPT Γ-point phonons, permittivity and Born charges with their ground state (8 atoms, 128 k-points, further k-points of its own for the field's response): 20 s on 16 vCPUs (AMD EPYC).", "pydefect, finite-size charge corrections, 15 runs: 2 to 3 s each on 4 vCPUs, summing to 35 s.", "Its runs, timed or not, include those on the perfect crystal, and the semilocal search for the defect's structures."]}}